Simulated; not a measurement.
{"formula": "ScMgIr2", "space_group": "P4/mmm", "property": "Bader charges", "method": {"name": "r²SCAN, with Bader's analysis of the density", "program": "our DFT code", "known_error": "In our tests on over 100 crystals, our DFT code's and VASP's mean charges of an element differed by 0.01 e in the median, and by about 0.3 e at most, in perchlorates, where our DFT code's match a calculation with all the electrons."}, "notes": ["A Bader charge is not an oxidation state: in a salt it's usually smaller, and in an alloy it also counts how the atoms share the space.", "Our own script averages the atoms' charges, and gives any maximum of the density on a bond between two like atoms of a non-metal or metalloid to those atoms.", "Electrons between the atoms, as in an electride, count as an atom's unless the density has a maximum there.", "The values leave out spin–orbit coupling."], "structure": {"cell": {"a": 4.422, "c": 3.194}, "sites": [["Sc", "1a", 0, 0, 0], ["Mg", "1c", 0.5, 0.5, 0], ["Ir", "2e", 0, 0.5, 0.5]], "relaxed_in": "r²SCAN", "starting_structure": "a calculated one from the Open Quantum Materials Database"}, "values": {"mean_charges_e": {"Sc": 1.61, "Mg": 1.62, "Ir": -1.61}, "mean_basin_volumes_Å3": {"Sc": 9.2, "Mg": 4.9, "Ir": 24.2}}, "ground_state": {"method": "r²SCAN", "program": "our DFT code", "energy_above_hull_meV_per_atom": 11, "magnetic_order": "none"}, "run_times": {"this_property": ["Our DFT code, r²SCAN single point with Bader charges (4 atoms, 3,328 k-points): 29 s on 4 vCPUs (Intel Xeon)."]}}